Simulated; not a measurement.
{"formula": "CeZnGeO", "space_group": "P4/nmm", "property": "electric field gradients and quadrupole couplings", "method": {"name": "r²SCAN", "program": "dft", "known_error": "In our tests on 74 crystals, none a known magnet or with a U, 83 quadrupole couplings lay typically 10% from the measured ones, but small ones can be far off, and in four salts with nearly degenerate d orbitals Fe's Mössbauer splittings were mostly 1.6 to 3 times too large."}, "notes": ["The gradients are for atoms at rest. Vzz is the tensor's principal value of largest size. A coupling is the size of eQVzz/h, for the isotope's tabulated quadrupole moment Q (Stone, IAEA, INDC(NDS)-0833, 2021).", "Spin–orbit coupling is left out, which can move the gradients at and beside Ce. In our tests it moved some heavy elements' by next to nothing, and Bi's in Bi₂Se₃ by over half.", "The gradients are those of the magnetic state, whose order, uneven filling of the orbitals or slight distortion can give a site a gradient or an asymmetry that the structure's symmetry forbids. Where it makes a site's atoms differ, the largest is given. An NQR line leaves out the hyperfine field of that order, which would split it.", "The remaining notes are on the crystal's structure and ground state.", "r²SCAN leaves the 4f electron of trivalent Ce at the Fermi level, which can make an insulator a metal. A partly filled 4f shell has several states in r²SCAN, and a calculation can end in one that is up to 0.1 eV per atom above the lowest.", "r²SCAN can give a metal moments that are too large, or that the real one lacks, and can choose the wrong order."], "caution": "Some of these results are doubtful; see the notes after them.", "values": {"sites": {"Ce": {"Vzz_1e21_V_per_m2": null}, "Zn": {"Vzz_1e21_V_per_m2": -0.67, "asymmetry": 0.0, "Vzz_axis": "along c", "isotope": "67Zn", "quadrupole_coupling_size_MHz": 1.98, "highest_NQR_line_MHz": 0.594}, "Ge": {"Vzz_1e21_V_per_m2": -2.29, "asymmetry": 0.0, "isotope": "73Ge", "quadrupole_coupling_size_MHz": 10.8, "highest_NQR_line_MHz": 1.81}, "O": {"Vzz_1e21_V_per_m2": 0.37, "asymmetry": 0.0, "isotope": "17O", "quadrupole_coupling_size_MHz": 0.231, "highest_NQR_line_MHz": 0.069}}}, "structure": {"origin_choice": 2, "cell": {"a": 3.985, "c": 8.784}, "sites": [["Ce", "2c", 0.25, 0.25, 0.3608], ["Zn", "2a", 0.75, 0.25, 0], ["Ge", "2c", 0.25, 0.25, 0.8194], ["O", "2b", 0.75, 0.25, 0.5]], "relaxed_in": "r²SCAN", "starting_structure": "a calculated one from the Alexandria database"}, "ground_state": {"method": "r²SCAN", "program": "dft", "energy_above_hull_meV_per_atom": 0, "magnetic_order": "antiferromagnetic"}, "notes_on_the_results": {"notes": ["In 10²¹ V/m², Vzz comes out as +7.49 (asymmetry 0.00) at Ce. That isn't given as a value, since the f shell may be partly filled, and this calculation can't be relied on for which of its orbitals are filled.", "At Ge and O, a coarser mesh of k-points may change the gradient by up to a quarter, or by 0.04 × 10²¹ V/m² where it is small.", "The remaining notes are on the crystal's structure and ground state.", "One compound that might be among its lowest competing phases, Ce₁₆O₂₇ (from the Materials Project, space group P1, with 86 atoms in its primitive cell), went uncalculated, so the energy above the hull may be too low."]}, "run_times": {"this_property": ["r²SCAN single point with electric field gradients, 2 runs (8 atoms, spin-polarised): 2.7 min (1,280 k-points) and 4.7 min (2,890 k-points) on 16 vCPUs (Intel Xeon)."]}}